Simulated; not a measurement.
{"formula": "Sr4PtAg", "space_group": "C2/c", "property": "relaxed structure and formation energy", "method": {"name": "r²SCAN", "program": "our DFT code", "known_error": "On alloys and other crystals with few anions or none in our tests, it missed measured formation enthalpies by 0.05 eV per atom and volumes by 1.5% on average. Its competing phases and elements may have used any of our builds. Put on one zero, their energies agreed within 0.13 meV per atom in nine of ten, but about one magnetic run in fifty ended in another state."}, "notes": ["A learned potential took the relaxation's first steps, and DFT finished it. No distortion of lower symmetry was looked for, except any that an order of spins or orbitals brings, so the crystal may be unstable against one.", "The values with spin–orbit coupling rest on a further run, with no atom moved. All the others leave it out. In our tests on six compounds, our DFT code and VASP differed by 0.01 eV per atom on average in the coupling's effect on the formation energy.", "The hull is built from a list of measured and predicted phases of these elements, in the same method. Most of those were relaxed by a learned potential and then loosely by DFT, which in a few left the potential's cell as it was.", "In our tests the cohesive energies of 22 transition metals missed by 0.4 eV per atom on average, and a compound carries its elements' errors in proportion.", "The states at the Fermi level are averaged over about 0.1 eV.", "A label such as Sr1 counts that element's sites, in the structure's order.", "The formation energy is relative to fcc Sr (ferromagnetic in r²SCAN, unlike the real metal; the moments lower that metal by about 8 meV per Sr atom), fcc Pt and fcc Ag.", "Our list of phases has no other structure of this formula, so none was compared."], "values": {"formation_energy_eV_per_atom": -0.415, "energy_above_hull_meV_per_atom": 62, "cohesive_energy_eV_per_atom": 3.04, "band_gap_eV": 0.0, "states_at_fermi_level_per_eV_per_atom": 0.61, "unenhanced_sommerfeld_coefficient_mJ_per_K2_per_mol_of_atoms": 1.44, "density_g_per_cm3": 4.63, "volume_Å3_per_atom": 39.07, "magnetic_order": "none", "formation_energy_with_spin_orbit_eV_per_atom": -0.391, "band_gap_with_spin_orbit_eV": 0.0, "states_at_fermi_level_with_spin_orbit_per_eV_per_atom": 0.61, "dimensions_of_bonding": 3, "is_polar": false, "nearest_neighbours_Å": {"Sr–Pt": 2.95, "Sr–Ag": 3.27}, "neighbours": {"Sr1": "1 Pt at 2.95 Å and 2 Ag at 3.27 and 3.55 Å", "Sr2": "2 Pt at 3.00 and 3.07 Å and 2 Ag at 3.36 and 3.62 Å", "Pt": "6 Sr (2 at 2.95, 2 at 3.00 and 2 at 3.07 Å) [octahedron, angles 81 to 108°]", "Ag": "8 Sr at 3.27 to 3.62 Å"}, "shortest_distances_of_other_pairs_Å": {"Sr–Sr": 3.96}, "lowest_mixture_of_other_formulas": [{"formula": "Sr3Pt", "space_group": "P6_322", "share_of_atoms": 0.667, "formation_energy_eV_per_atom": -0.571, "structure_is_from": "OQMD"}, {"formula": "SrAg", "space_group": "Pnma", "share_of_atoms": 0.333, "formation_energy_eV_per_atom": -0.289, "structure_is_from": "the Materials Project"}], "energy_above_that_mixture_meV_per_atom": 62}, "structure": {"cell": {"a": 9.842, "b": 16.007, "c": 7.53, "beta": 127.76}, "sites": [["Sr", "8f", 0.1517, 0.2071, 0.148], ["Sr", "8f", 0.2489, 0.0379, 0.7429], ["Pt", "4e", 0, 0.0745, 0.25], ["Ag", "4e", 0, 0.6293, 0.25]], "relaxed_in": "r²SCAN", "before_relaxation": {"source": "a calculated one from the Alexandria database", "space_group": "C2/c", "cell": {"a": 9.877, "b": 16.035, "c": 7.559, "beta": 127.7}, "sites": [["Sr", "8f", 0.149, 0.2082, 0.1443], ["Sr", "8f", 0.2486, 0.0376, 0.7425], ["Pt", "4e", 0, 0.075, 0.25], ["Ag", "4e", 0, 0.6294, 0.25]]}}, "notes_on_the_results": {"notes": ["No lower state came from starting with parallel spins."]}, "run_times": {"relaxation_and_ground_state": ["The learned potential PET-MAD, first guess at the structure, which DFT may not use (12 atoms): 13 s on 4 vCPUs (AMD EPYC).", "Our DFT code, r²SCAN single point, 2 runs (12 atoms): 14 s (75 k-points, light settings) and 88 s (3×3×3 k-mesh, spin-polarised) on 4 vCPUs (AMD EPYC).", "Our DFT code, r²SCAN single point, 2 runs (12 atoms, 75 k-points, spin-polarised, light settings): 14 to 16 s each on 16 vCPUs.", "Our DFT code, r²SCAN relaxation, 2 runs (12 atoms): 20 s (90 k-points, 6 steps) and 25 s (189 k-points, 3 steps) on 16 vCPUs (AMD EPYC).", "Our DFT code, r²SCAN single point with band energies (12 atoms, 90 k-points, bands at 157 k-points): 21 s on 16 vCPUs (AMD EPYC).", "Our DFT code, r²SCAN single point with density of states (12 atoms, 45 k-points, 360-point k-mesh for the density of states): 11 s on 16 vCPUs (AMD EPYC).", "Our DFT code, r²SCAN+SOC single point with density of states (12 atoms, 45 k-points, 360-point k-mesh for the density of states): 79 s on 16 vCPUs (Intel Xeon).", "Together these used 57 vCPU-minutes."]}}